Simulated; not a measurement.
{"formula": "Ca2SnO4", "space_group": "Pbam", "property": "point defect", "of": {"defect": "Sb on Sn's site"}, "method": {"name": "HSE06 supercell at one k-point, with the atoms relaxed from where r²SCAN left them after a search in PBEsol, and corrected for its size, with r²SCAN's changes of energy in a larger supercell of 224 atoms", "program": "VASP 6.6.1, with our DFT code for the band gap and the permittivities, and pydefect 0.10.1 for the correction", "known_error": "Twenty donors' levels were 0.13 eV from measured ones on average, but the eight deeper than 0.1 eV were 0.3 off and the worst 1.2; those tests had no larger supercell and no relaxation in the hybrid."}, "notes": ["Charges from +1 to −1 were calculated, in a supercell of 84 atoms whose images lie 11.3 Å apart. There, at one mean-value k-point, away from Γ, VASP relaxed ten defect structures with PBEsol, and then, with r²SCAN, the best at each charge that the defect held. A relaxation stops, often at its first step in the second functional, once it is predicted to gain under 4 meV more in the first or 8 meV in the second, and that gain is counted. One that runs out of steps may have up to 50 meV left. The size correction (after Kumagai and Oba) uses a static permittivity of 10.6 to 12.8 by axis.", "Only the nearest neighbours are listed, so longer bonds may be left out.", "The remaining notes are on the crystal's structure and ground state.", "The gap in r²SCAN is typically 20 to 30% too narrow, by our tests."], "caution": "Some of these results are doubtful; see the notes after them.", "structure": {"cell": {"a": 5.743, "b": 9.717, "c": 3.266}, "sites": [["Ca", "4g", 0.0702, 0.3184, 0], ["Sn", "2b", 0, 0, 0.5], ["O", "4g", 0.2274, 0.0483, 0], ["O", "4h", 0.1357, 0.8073, 0.5]], "relaxed_in": "r²SCAN", "starting_structure": "a measured one from the Crystallography Open Database"}, "values": {"host_band_gap_eV": 4.54, "stable_charges": null, "transition_levels": [{"charges": "+1/-1", "above_valence_band_eV": null, "below_conduction_band_eV": null}]}, "ground_state": {"method": "r²SCAN", "program": "our DFT code", "energy_above_hull_meV_per_atom": 0, "magnetic_order": "none"}, "notes_on_the_results": {"notes": ["VASP then relaxed the perfect cell and four of the defect's structures in HSE06, on the same lattice. The perfect cell's atoms moved by up to 0.01 Å, which gained 0.03 eV, and the defect's structures were given the same moves beforehand. The valence-band top is the perfect cell's highest level, moved by r²SCAN's step from its k-point to the true top. The gap of 4.54 eV is HSE06's by our DFT code on r²SCAN's structure, plus the 0.04 eV by which relaxing widened it at the cell's k-point. These values leave out spin–orbit coupling, which hardly changes the ground state's gap.", "With r²SCAN, VASP also relaxed the states that are stable or nearly so in a larger supercell, of 224 atoms whose images lie 15.0 Å apart, and corrected them likewise. That changed their energies by −0.01 eV at +1, 0.00 eV at 0 and 0.00 eV at −1. HSE06 wasn't run in that cell, and its energies at those charges are given the same changes.", "As the Fermi level rises through the gap, the defect's charge seems to go from +1 to −1. (+1/−1) isn't settled: at a charge of 0, the study in r²SCAN, with self-interaction taken out, traps its electron, and the hybrid binds it less than that study does, and by under 0.6 eV if at all, starting from a structure from that study. Whatever that state's energy, the charges +1 and −1 cross 4.29 eV above the valence-band top and 0.25 eV below the conduction-band bottom, so the donor level is at least that deep. The charge of −1 may not be stable at all, since the state at a charge of 0 may lie lower.", "Counting from the valence-band top, the study from r²SCAN's energies, in HSE06's gap of 4.50 eV on r²SCAN's structure, has (+1/0) at 3.86 eV. That study's energy at a charge of 0 isn't plain r²SCAN's, whose self-interaction tends to spread a carrier. The trapped electron's energy is taken from its orbital, as calculated in the same structure without that carrier. Not all of that study's levels are settled.", "At a charge of +1, it has 6 O at 1.95 to 2.03 Å, where Sn had 6 O at 2.02 to 2.14 Å. At a charge of −1, it has 6 O at 2.19 to 2.34 Å, where Sn had 6 O at 2.02 to 2.14 Å.", "The defect's own relaxation in HSE06 gained 0.01 eV at +1 and 0.01 eV at −1. With self-interaction taken out, the study in r²SCAN traps an electron 0.63 eV from the conduction-band bottom, at a charge of 0. Methods can differ by half an eV or more on such a carrier, even on one structure.", "These further numbers aren't settled. A state at a charge of 0 isn't counted, since a carrier is bound less than in r²SCAN with its self-interaction taken out. If it is counted, then by HSE06's own states, at +1, 0 and −1, (+1/0) lies 0.03 eV inside the conduction band.", "No starting structure put a second electron into the first one's distortion, so a state with two may lie lower than any here, which would deepen its level or add one.", "HSE06 often makes so wide a gap too narrow, by a few tenths of an eV or, in the widest, by over 2 eV, so levels may lie further from one edge or both than is given, and one just inside the true gap may be missed."]}, "run_times": {"this_property": ["Our DFT code, r²SCAN single point (14 atoms, 60 k-points): 6 s on 4 vCPUs (Intel Xeon 6975P-C).", "Our DFT code, HSE06 single point with band energies (14 atoms, 30 k-points, bands at 7 k-points): 50 s on 16 vCPUs (AMD EPYC).", "Our DFT code, r²SCAN single point with band energies (14 atoms, 135 k-points, bands at 4 k-points): 12 s on 4 vCPUs (AMD EPYC).", "Our DFT code, r²SCAN DFPT Γ-point phonons, permittivity and Born charges with their ground state (14 atoms, 60 k-points, further k-points of its own for the field's response): 73 s on 4 vCPUs (Intel Xeon).", "pydefect, finite-size charge corrections, 20 runs: 2 to 4 s each on 4 vCPUs (Intel Xeon), summing to 43 s.", "Its runs, timed or not, include those on the perfect crystal, and the semilocal search for the defect's structures."]}}